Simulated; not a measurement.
{"property": "capture of carriers at a defect's level", "host": "wurtzite GaN", "formula": "GaN", "space_group": "P6_3mc", "defect": "an interstitial H next to an interstitial N", "symbol": "H_i–N_i", "level": "(+2/+1)", "series": ["Capture at the levels of H_i–N_i in wurtzite GaN", "Capture at the (+2/+1) level of H_i in wurtzite GaN, alone and with a neighbouring defect", "Capture at the (+2/+1) level of N_i in wurtzite GaN, alone and with a neighbouring defect"], "method": "Every value is calculated by DFT, and not measured, in our plane-wave PAW DFT code. Each is under its method's name: the screened hybrid HSE06; DD-r²SCAN, which is r²SCAN with a share of 1/ε∞ = 0.184 of unscreened exact exchange; the middle-range hybrid HISS; or plain r²SCAN, whose gap is too narrow. The cell has 156 sites, on r²SCAN's lattice, with one mean-value k-point and smooth cutoffs centred on 480 eV (HSE06 and HISS) and 510 eV (DD-r²SCAN and r²SCAN). Each charge's start came from a search of many sites, shapes and spins in r²SCAN and HSE06, on an earlier build. HSE06 relaxed those starts. To find two states that a downhill path joins, one charge's structure is then given the other charge and relaxed. Each method relaxed both states at those spins, and followed each along the line through the minima, with closed shells kept unpolarised. Lower electronic states were searched for at both minima's structures, and not at the other points. The points take a looser SCF tolerance than the default, which moved a test's energy by under 0.2 meV. Where the carrier leaves its orbital on the defect, the difference of the two curves is extended as a straight line. Levels have Kumagai and Oba's correction (Phys. Rev. B 89, 195205), and count from that method's own band edges. The ions beyond the cell are added, as a second vibration that a point charge displaces, to the relaxation energies, Huang–Rhys factors, light, barriers and cross-sections. Cross-sections follow Alkauskas, Yan and Van de Walle (Phys. Rev. B 90, 075202), on each method's anharmonic curves. All take HSE06's electron–phonon coupling with the bands within 26 meV of the edge, uncorrected for the cell's charge, and a point charge's Sommerfeld factor at HSE06's harmonic mean mass. That analysis is by our own code. There is no spin–orbit coupling, dispersion term, vibrational entropy or narrowing of the gap by vibrations.", "lab_check": {"result": "This kind missed most of the marks that were set before it was compared with measurements. Only its levels passed. The figures are HSE06's, mostly for Si, Ge and GaN, and no gate oxide or silicon nitride was checked.", "levels": "Passed in HSE06 and DD-r²SCAN, and missed in the other two. 55 of 57 were found, and missed by 0.13 eV on average (10% of the gap), and by up to 0.67. DD-r²SCAN's missed by 0.13, HISS's by 0.18 and r²SCAN's by 0.28. Differences within a host missed by 0.14 eV, which is 90% of their mean size, though those over 0.2 eV had the right sign in 93% of pairs. The only three in oxides (Ga₂O₃ and ZnO) were all about 0.4 eV too shallow (34 to 71% of their depth). HSE06's gaps of GaN and AlN are 8% too narrow, and the other hybrids' 5 to 16% too wide. Oxides' gaps may be further off.", "relaxation_energies": "Missed. 20 were too large by 0.17 eV on average (53% of the measured mean), as an offset and not a factor, and the other hybrids' were larger still. In GaN about 0.07 eV of that comes from how the measured ones are defined. Changes within a host were good to 28%, and those over 0.1 eV had the right sign in 96% of pairs. Ten phonon energies were 37% too low, largely as they leave out the ions beyond the cell.", "light": "Missed. All 16 energies were too low, by 0.45 eV on average (17%; DD-r²SCAN's missed by 12% and HISS's by 11%) and by up to 1.3 in ZnO, though changes over 0.2 eV within a host all had the right sign. Ten widths in GaN were within 11% on average, but their order was unreliable.", "cross_sections": "Missed badly. 30 of 44 got a value. The 16 that release under three times their relaxation energy were off by a median factor of 10, and by up to 10⁵. The other 14 were off by a median factor of about 6,000, and by up to 10¹⁰ or more, nearly all too low, as were all 7 at attractive centres.", "barriers": "Missed. The cross-sections' own had a value for only 11, which missed by 0.02 eV on average, or as much as their size. Of the 16 classical barriers on the curves, 8 were under 0.1 eV, and the rest were 0.12 to 2.3 eV. So a high barrier or a small cross-section here doesn't show that the real capture is slow."}, "known_error": "A random sample, of 69 levels of 25 defects, was repeated in HSE06 in a cell about twice as large, at one k-point. In gaps over 2 eV the levels moved by 0.3% of the gap on average, the relaxation energies by 1.5% of their mean and the barriers by 5% of theirs. In narrower gaps those were 1.3%, 7% and 27%, the last mostly in a few cases. Cross-sections typically moved under twofold, but at worst by over 10⁵ (in Ge). By the later, fuller set of those repeats, about one in nine distances between the minima, and one in seven Huang–Rhys factors, moved by 10% or more. Searching 26 crossings in all coordinates changed their barriers by about 20% of their mean, and lowered 5 by over 0.1 eV. In a small cell, VASP's HSE06 repeated 172 sums of the two relaxation energies to 0.3% of their mean in the wider gaps, and to 0.5% in the narrower. In one more it ended in another electronic state, and was 55% higher. A barrier that rests on an extended curve is rough. Searching 61 defects again, with three times the random moves, found a lower state at 7 of their 183 stable charges (4%).", "definitions": "Q is the mass-weighted distance along the straight line from the higher charge's minimum (x = 0) to the lower's (x = 1). A charge's relaxation energy is its energy at the other's structure above its own minimum. Its phonon energy is from the cell's curvature along Q about that minimum, and its Huang–Rhys factor counts the phonons in its relaxation. A barrier on the curves is the least classical energy at which the two states meet, with the carrier at its band's edge. Tunnelling or a crossing off the line can make a real activation energy far lower, and a repulsive centre's field adds to it. Marcus's is (released − λ)²/4λ, for the mean relaxation energy λ, where the two are within twofold. A capture is inverted if it releases more than the final charge's relaxation energy. Light's energies are vertical ones, between the level and that band's edge. They're given where they lie in the gap and both charges keep the carrier on the defect, and don't show that it glows. A width is at half height, for a Gaussian. It takes one vibration along the line for all those in the cell, and so is narrower than they would give wherever soft and stiff ones both take part. A cross-section is for direct capture by many phonons alone, into one final structure, and is the coefficient over √(3kT/m), with the density-of-states mass. It leaves out capture through excited or hydrogen-like states, other vibrations, Auger capture and light, so a real one can be far larger. The carrier is taken to be in its band, though many oxides trap holes by themselves. A host's atom between the sites, with an empty site beside it, has sometimes just swung aside by about 1 Å, with its bonds whole. A small v is a vacancy.", "notes_with_values_in_HSE06_unless_they_name_another_method": ["Some of these results are doubtful; see the notes after them."], "band_gap_eV": {"HSE06": 3.21, "DD-r²SCAN": 3.69, "HISS": 4.06, "r²SCAN": 2.36}, "level_above_valence_band_eV": {"HSE06": 0.08, "DD-r²SCAN": 0.17, "HISS": 0.25, "r²SCAN": -0.37}, "distance_between_the_minima_u½Å": {"HSE06": 2.53, "DD-r²SCAN": 2.51, "HISS": 2.8, "r²SCAN": 1.9}, "longest_move_of_an_atom_Å": {"HSE06": 0.22, "DD-r²SCAN": 0.22, "HISS": 0.24, "r²SCAN": 0.16}, "part_of_each_relaxation_energy_from_ions_beyond_the_cell_eV": 0.14, "states": [{"charge": 2, "net_spin_μB": 0, "structure_in_HSE06": "One H lies between the sites, with 1 N at 1.04 Å. Those two atoms are 1.04 Å apart. Of the host's other atoms, these have drawn apart: Ga–N from 1.95 to 2.85 Å and Ga–N from 1.95 to 2.82 Å.", "relaxation_energy_eV": {"HSE06": 0.77, "DD-r²SCAN": 0.77, "HISS": 0.98, "r²SCAN": 0.48}, "phonon_energy_meV": {"HSE06": 29, "DD-r²SCAN": 29, "HISS": 30, "r²SCAN": 30}, "Huang_Rhys_factor": {"HSE06": 23.0, "DD-r²SCAN": 23.0, "HISS": 30.0, "r²SCAN": 13.0}}, {"charge": 1, "net_spin_μB": 1, "structure_in_HSE06": "One H lies between the sites, with 1 N at 1.03 Å. One N lies 0.72 Å from a 4-fold site of N, with 1 H at 1.03 Å, 1 N at 1.33 Å and 2 Ga at 1.97 to 1.99 Å. Those two atoms are 1.03 Å apart. Of the host's other atoms, these have drawn apart: Ga–N from 1.95 to 2.73 Å and Ga–N from 1.95 to 2.74 Å.", "relaxation_energy_eV": {"HSE06": 1.08, "DD-r²SCAN": 1.1, "HISS": 1.31, "r²SCAN": 0.76}, "phonon_energy_meV": {"HSE06": 39, "DD-r²SCAN": 40, "HISS": 41, "r²SCAN": 39}, "Huang_Rhys_factor": {"HSE06": 26.0, "DD-r²SCAN": 26.0, "HISS": 30.0, "r²SCAN": 17.0}}], "electron_capture": {"reaction": "H_i–N_i(+2) + e⁻ → H_i–N_i(+1)", "centre": "attractive", "energy_released_eV": {"HSE06": 3.13, "DD-r²SCAN": 3.52, "HISS": 3.81, "r²SCAN": 2.74}, "barrier_rests_on_an_extended_curve_in": "HSE06 and r²SCAN", "Marcus's_barrier_eV": {"HSE06": 1.31, "DD-r²SCAN": 1.79, "HISS": 1.56, "r²SCAN": 1.81}, "emitted_light_eV": {"HSE06": 2.05, "DD-r²SCAN": 2.42, "HISS": 2.5, "r²SCAN": 1.98}, "its_width_at_0_K_eV": {"HSE06": 0.51, "DD-r²SCAN": 0.52, "HISS": 0.53, "r²SCAN": 0.47}, "doubts_on_the_cross_section": "The coupling along the line is very weak, as it is where symmetry forbids it, so other vibrations, or a band just past the edge, may carry the capture. An attractive centre often captures much faster through its hydrogen-like states.", "direct_multiphonon_cross_section_at_300_K_cm²": {"HSE06": "under 1e-24", "DD-r²SCAN": "under 1e-24", "HISS": "under 1e-24", "r²SCAN": "under 1e-24"}, "in_HSE06": {"coupling_eV_per_u½Å": 0.0012, "coupling_taken_at": "H_i–N_i(+2)", "Sommerfeld_factor_at_300_K": 15.0}}, "hole_capture": {"reaction": "H_i–N_i(+1) + h⁺ → H_i–N_i(+2)", "centre": "repulsive", "energy_released_eV": {"HSE06": 0.08, "DD-r²SCAN": 0.17, "HISS": 0.25, "r²SCAN": -0.37}, "Marcus's_barrier_eV": {"HSE06": 0.19, "DD-r²SCAN": 0.16, "HISS": 0.17, "r²SCAN": 0.4}, "absorbed_light_that_frees_the_carrier_eV": {"HSE06": 1.17, "DD-r²SCAN": 1.27, "HISS": 1.56, "r²SCAN": 0.39}, "direct_multiphonon_cross_section_at_300_K_cm²": {"HSE06": 6e-21, "DD-r²SCAN": 3e-20, "HISS": 1.7e-20, "r²SCAN": "under 1e-24"}, "its_range_among_the_hybrids_in_decades": 0.7, "in_HSE06": {"coupling_eV_per_u½Å": 0.01, "coupling_taken_at": "H_i–N_i(+2)", "Sommerfeld_factor_at_300_K": 0.0056, "coefficient_at_300_K_cm³_per_s": 6.1e-14, "cross_section_cm²": {"150 K": 1.7e-23, "450 K": 7.7e-20}, "its_activation_energy_near_300_K_eV": 0.19}}, "agreement_between_methods": {"the_level_lies": {"in the gap's lower half": "HSE06, DD-r²SCAN and HISS", "outside the gap": "r²SCAN"}, "the_lower_barrier_on_the_curves_is": {"the hole's": "HSE06, DD-r²SCAN, HISS and r²SCAN"}, "the_electron's_capture_is": {"inverted": "HSE06, DD-r²SCAN, HISS and r²SCAN"}, "the_hole's_capture_is": {"not inverted": "HSE06, DD-r²SCAN, HISS and r²SCAN"}, "range_of_λ_among_the_hybrids_as_percent_of_its_mean": 22}, "atoms_in_HSE06": {"orbital_that_takes_the_carrier": "By Löwdin's projections at x = 0.5 and one k-point, which can make like atoms differ, it has 46% on N2 (mostly p) and 24% on N1 (mostly p), and 3% on the half of the atoms that is furthest from the defect.", "bonds_and_near_distances_that_change_most_Å_from_+2_to_+1": ["Ga2–N1 2.311 → 1.990", "N2–N1 1.235 → 1.333", "N2–Ga5 1.994 → 1.916", "Ga3–N2 1.985 → 1.917", "Ga1–N1 2.031 → 1.972", "Ga6–N5 1.980 → 1.934"], "columns": "atom | place at x = 0, in Å from the defect's middle | move to x = 1, in Å | moments at x = 0 and 1, in μB | Bader charges likewise", "nearest_atoms": ["N1 | -0.30 -0.41 0.12 | -0.04 -0.02 -0.10 | 0.00 0.18 | -0.60 -0.87", "H1 | 0.30 0.41 -0.12 | -0.03 -0.03 0.02 | 0.00 0.01 | 0.37 0.35", "N2 | -1.33 -0.04 0.69 | -0.05 0.00 0.07 | 0.00 0.56 | -0.56 -0.77", "Ga1 | 1.01 -1.55 1.16 | -0.08 0.08 -0.06 | 0.00 0.03 | 1.67 1.68", "N3 | 0.62 2.36 0.43 | -0.01 0.00 0.01 | 0.00 0.00 | -1.68 -1.68", "N4 | 2.32 -0.38 0.42 | 0.03 0.00 -0.01 | 0.00 0.02 | -1.66 -1.68", "Ga2 | -0.93 -0.39 -2.11 | 0.04 -0.04 0.21 | 0.00 0.03 | 1.66 1.70", "Ga3 | -1.06 1.86 1.20 | 0.00 -0.07 0.03 | 0.00 0.02 | 1.68 1.69", "Ga4 | 0.65 2.41 -1.55 | -0.01 -0.01 0.01 | 0.00 0.00 | 1.69 1.69", "N5 | 0.71 -1.32 -2.23 | 0.04 -0.02 -0.05 | 0.00 0.02 | -1.64 -1.67", "Ga5 | -2.75 -1.37 1.17 | 0.01 0.03 -0.01 | 0.00 0.02 | 1.69 1.70", "Ga6 | 0.71 -1.32 -4.21 | -0.01 0.01 0.00 | 0.00 0.00 | 1.69 1.69"]}, "curves_in_HSE06": {"columns": "x | Q in u½Å | the cell's energy in eV above its own minimum, of H_i–N_i(+2) | of H_i–N_i(+1). Brackets mark a point that the curve leaves out, as one charge's electrons are changing their state there or before it, and a dash one that wasn't obtained.", "points": ["-1.95 | -4.94 | 2.599 | –", "-1.44 | -3.65 | 1.402 | (4.619)", "-0.96 | -2.42 | 0.607 | 3.156", "-0.47 | -1.20 | 0.146 | 1.902", "0.00 | 0.00 | 0.000 | 0.940", "0.25 | 0.63 | 0.040 | 0.552", "0.50 | 1.26 | 0.157 | 0.257", "0.75 | 1.90 | 0.351 | 0.068", "1.00 | 2.53 | 0.624 | 0.000", "1.36 | 3.45 | 1.176 | 0.169", "1.67 | 4.24 | (1.813) | 0.637", "1.96 | 4.97 | (2.649) | 1.444", "2.24 | 5.67 | – | 2.655"]}, "host_crystal": {"primitive_cell_Å": ["3.1839 0.0000 0.0000", "-1.5920 2.7574 0.0000", "0.0000 0.0000 5.1846"], "supercell_matrix": [[3, -1, 1], [-2, -3, 2], [1, -2, -2]], "nearest_image_Å": 12.6, "means_over_directions_in_r²SCAN": {"optical_permittivity": 5.43, "static_permittivity": 9.95, "mean_longitudinal_optical_phonon_meV": 91}, "masses_of_one_band_and_valley_in_HSE06": {"electron": {"density_of_states": 0.2, "harmonic_mean": 0.2}, "hole": {"density_of_states": 1.4, "harmonic_mean": 0.51}}}, "notes_on_the_results": {"notes_with_values_in_HSE06_unless_they_name_another_method": ["At the other charge's structure H_i–N_i(+2) has a lower electronic state than the one whose values are given: by 0.12 eV in DD-r²SCAN (net spin 0 μB) and 0.14 eV in r²SCAN (net spin 0 μB).", "In the search for starts this pair at +2 lay above its separated parts at every Fermi level, so there it isn't bound, and would last only while they can't move.", "In r²SCAN the level lies outside the gap, so one of the two charges would give up its carrier to a band."]}, "run_times": ["HSE06 relaxation and search for lower electronic states in our DFT code, 3 runs (158 atoms): 23 to 39 s each on one H100.", "HSE06 in our DFT code: both charges' relaxations, the points of both curves, and the searches for lower electronic states (158 atoms): 199 s on one H100.", "HSE06 relaxation of the perfect supercell, and band edges in the primitive cell, in our DFT code (156 atoms): 19 s on one H200.", "HSE06 electron–phonon couplings with the band edges in our DFT code (158 atoms): 60 s on one H100.", "DD-r²SCAN in our DFT code: both charges' relaxations, the points of both curves, and the searches for lower electronic states (158 atoms): 251 s on one H100.", "DD-r²SCAN relaxation of the perfect supercell, and band edges in the primitive cell, in our DFT code (156 atoms): 17 s on one H200.", "HISS in our DFT code: both charges' relaxations, the points of both curves, and the searches for lower electronic states (158 atoms): 244 s on one H100.", "HISS relaxation of the perfect supercell, and band edges in the primitive cell, in our DFT code (156 atoms): 28 s on one H200.", "r²SCAN in our DFT code: both charges' relaxations, the points of both curves, and the searches for lower electronic states (158 atoms): 937 s on 32 vCPUs (AMD EPYC 9755).", "r²SCAN relaxation of the perfect supercell, and band edges in the primitive cell, in our DFT code (156 atoms): 12 s on one H200."]}